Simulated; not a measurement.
{"formula": "NiSO4", "space_group": "Pnma", "property": "band gap", "method": {"name": "HSE06, without phonons or spin–orbit coupling", "program": "dft", "known_error": "In our tests on 44 magnetic insulators of 3d metals, HSE06 missed the measured gap, mostly an edge of absorption, by 0.7 eV on average, and was usually too wide."}, "notes": ["Excitations within a partly filled d shell can absorb light far below this gap.", "Coordinates of k are in the reciprocal axes of the conventional cell.", "The remaining notes are on the crystal's structure and ground state.", "r²SCAN+U can choose the wrong magnetic order, or give one to a crystal that really has none."], "values": {"band_gap_eV": 5.17, "gap_type": "direct", "valence_top_at": "zone-boundary point k = (0, 0.5, 0)", "conduction_bottom_at": "zone-boundary point k = (0, 0.5, 0)", "least_direct_gap_eV": 5.17, "sizes_of_the_largest_moments_within_atomic_spheres_μB": {"Ni": 1.74}}, "measured": ["Measured on NiSO4 (orthorhombic, Cmcm): ordered moment 2.1 μB (for Ni, 4.2 K).", "Measured on NiSO4 (CrVO4 type, Cmcm): ordered moment 2.1 μB (for Ni, neutron diffraction)."], "structure": {"cell": {"a": 8.58, "b": 6.508, "c": 4.735}, "sites": [["Ni", "4a", 0, 0, 0], ["S", "4c", 0.1782, 0.25, 0.4775], ["O", "4c", 0.1262, 0.25, 0.7787], ["O", "4c", 0.3537, 0.25, 0.4557], ["O", "8d", 0.1245, 0.0614, 0.3421]], "relaxed_in": "r²SCAN+U (U = 2.4 eV on Ni)", "starting_structure": "a guess, made by putting other elements into another crystal's structure, and relaxing or resizing it with learned potentials"}, "ground_state": {"method": "r²SCAN+U", "program": "dft", "energy_above_hull_meV_per_atom": 8, "band_gap_eV": 3.87, "magnetic_order": "antiferromagnetic"}, "notes_on_the_results": {"notes": ["The remaining notes are on the crystal's structure and ground state.", "The crystal lies 8 meV per atom above another structure of this formula, a measured one (COD 2310561) in space group Cmcm."]}, "run_times": {"this_property": ["HSE06 single point with band energies (24 atoms, 24 k-points, bands at 4 k-points, spin-polarised): 1.8 min on 16 vCPUs (Intel Xeon)."]}}